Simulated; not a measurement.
{"formula": "KLiCdS2", "space_group": "P3m1", "property": "band gap under pressure", "method": {"name": "r²SCAN, from cells of slightly less and more volume with the shape and atoms relaxed, at 0 K", "program": "dft", "known_error": "In our tests of r²SCAN on nine mostly stiff crystals without moments, the gap's dE/d ln V was on average 1.0 eV from the measured one and its dE/dP 7 meV per GPa, though a soft crystal's error per GPa can be many times that."}, "notes": ["The remaining notes are on the crystal's structure and ground state.", "The gap in r²SCAN is typically 20 to 30% too narrow, by our tests."], "caution": "The crystal's structure or ground state is in some doubt; see the notes after the results.", "structure": {"cell": {"a": 4.193, "c": 7.648}, "sites": [["K", "1a", 0, 0, 0], ["Li", "1b", "1/3", "2/3", 0.336], ["Cd", "1c", "2/3", "1/3", 0.5939], ["S", "1b", "1/3", "2/3", 0.7133], ["S", "1c", "2/3", "1/3", 0.2671]], "relaxed_in": "r²SCAN", "starting_structure": "a guess, made by putting other elements into another crystal's structure, and relaxing or resizing it with learned potentials"}, "values": {"gap_slope_with_pressure_meV_per_GPa": 86.0, "gap_slope_with_log_volume_eV": -3.16, "least_direct_gap_slope_with_log_volume_eV": -3.16, "hydrostatic_bulk_modulus_GPa": 36.7}, "ground_state": {"method": "r²SCAN", "program": "dft", "energy_above_hull_meV_per_atom": 10, "band_gap_eV": 2.13, "magnetic_order": "none"}, "notes_on_the_results": {"notes": ["With 2% less and more volume (steps of 0.02 in ln V), and the shape and atoms relaxed, the pressure changes by +0.77 and −0.70 GPa, which is a bulk modulus of 36.7 GPa. Each 1% of volume changes a by 0.30% and c by 0.40%.", "The r²SCAN gap changes by +64 meV when squeezed and by −62 meV when stretched, so dE/d ln V is −3.16 eV and dE/dP is 86.0 meV per GPa.", "The gap stays direct, so the least direct gap has nearly the same slope.", "The remaining notes are on the crystal's structure and ground state.", "The crystal lies 10 meV per atom above another structure of this formula, one from our own calculations in space group P2/m."]}, "run_times": {"this_property": ["r²SCAN relaxation in a fixed cell, 5 runs (5 atoms, 375 k-points): from 10 s (1 step) to 18 s (5 steps) on 4 vCPUs (Intel Xeon), summing to 75 s.", "r²SCAN single point with band energies, 3 runs (5 atoms, 108 k-points, bands at 46 k-points): 12 to 13 s each on 4 vCPUs (Intel Xeon), summing to 38 s.", "Together these used 7.5 vCPU-minutes."]}}